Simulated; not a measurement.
{"property": "binding of a point defect to a dislocation", "host": "BAs", "host_structure": "zinc-blende", "dislocation": "90° Shockley partial", "burgers_vector": "1/6⟨112⟩, 1.95 Å long", "line": "⟨110⟩", "glide_plane": "{111}", "core": "B core", "form": "glide set, with the double-period reconstruction", "defect": "S in place of As", "series": ["Substitutes for As, and its vacancy, at the 90° Shockley partial (B core; double period) in BAs, by defect", "S in place of As at the dislocations of BAs, by dislocation"], "definition": "The defect's energy in the perfect crystal less that at its best place found at the core, each over the same cell without it, so that a positive value means attraction. The defect is defined by the atoms added and removed, and may take any shape. The main value has the Fermi level at the middle of each method's own gap, and on each side the charge that HSE06 makes stable there, among those found. The cores' own bands keep their filling.", "cell": "A periodic cell of 576 atoms, 13.5 Å long along the line, has two straight dislocations of opposite sign, joined by a ribbon of intrinsic stacking fault. Each lies 17 Å from the nearest other, and the cell was strained to cancel its mean stress, except along the line. The two cores are chemically unlike, and can carry opposite charges, which shifts each one's electrostatic potential. One dislocation takes the defect.", "method": "Plane-wave PAW DFT in our DFT code, at 0 K, with no vibrations or spin–orbit coupling. Every run has a cutoff of 330 eV (the middle of its fade, and below the program's default for many elements), with our DFT code's larger frozen core for As, and Gaussian smearing of 0.01 eV. r²SCAN relaxed the structures, at its own lattice. The values in HSE06 and a dielectric-dependent r²SCAN hybrid (10.7% exact exchange, which is 1/ε∞ in r²SCAN) are single points on those. Each supercell's energy follows our DFT code's search for lower electronic states, magnetic ones included. The reference is a perfect supercell of 576 atoms with the same length along the line. Forces are under 0.02 eV/Å, at the k-point (¼, ¼, ¼). Charged cells have Kumagai and Oba's correction, with r²SCAN's static permittivity (a mean of 9.4), and the two cells are aligned by the potential at the atoms farthest from the cores. A charge counts only where our own test finds its carriers bound to the defect, and not spread through the cell or along a core. A carrier that only a hybrid's own relaxation would trap is missed.", "search": "At the core the learned potential PET-MAD made 65 relaxations, from unlike sites and from random leaps. At each charge of the main search another learned potential relaxed 45 starts. DFT relaxed 12 structures: the lowest of those and some sites picked for their strain or bonding, and at other charges its own lowest and some with a bond opened. The perfect crystal was searched likewise, with 4 in DFT.", "known_errors": "This kind of calculation missed its small check against measurements. In Si, r²SCAN binds neutral O 44% and neutral B 90% more strongly than measured, and neutral Au 53% more weakly, though measurements average over sites. A weaker check of sites, mostly against images of nitride alloys, passed with 9 of 10: in eight cases in GaN, AlN and diamond (four from one experiment) r²SCAN puts the solute on the observed side of the core, as its size alone would, and in GaN it picks the dislocation that gathers more Al, but not the one that gathers more Mg. Binding energies in other hosts, and the charge levels, are unchecked. In 15 repeats, a cell with 1.8 times the atoms changed r²SCAN's binding by 0.025 eV (3%) on average, and by up to 0.08 eV (20%) for a charged dopant in GaAs. In 5, a longer line changed it by 0.016 eV (1%) on average. In 29 random cases, two searches from different seeds, one twice as wide and neither with exchanges of atoms, gave main values within 0.05 eV in 25. For a vacancy and an interstitial in SiC they differed by 0.6 and 0.7 eV (19 and 66%). In 6 cases the energy at some charge differed by over 0.1 eV, so the other charges and the levels are less sure. On 67 bindings in 14 semiconductors, r²SCAN in VASP differed by 0.024 eV (2%) on average, and at most by 0.18 eV (43%), for Cu in InP. That leaves out five in which VASP ended in another spin state, and those in which it gave no value. In 58 tests of r²SCAN, PBEsol and RPBE on small cells, these settings gave forces within 0.5% of those at 600 eV with the default cores.", "doubts": ["A charged defect's binding here includes the electrostatic potential of a charged line, which depends on the distance to the other core, and in a real crystal on its screening.", "Some of these results are doubtful; see the notes after them."], "charge": {"at_the_core": 1, "in_the_perfect_crystal": 1}, "binding_energy_eV": {"r²SCAN": 0.96, "HSE06": 0.99, "dielectric-dependent r²SCAN hybrid": 1.0}, "agreement": "All find attraction. They span 0.04 eV, or 4% of their mean size.", "by_charge": {"+1": {"r²SCAN at the core": "4 B at 1.95–2.31 Å, 0.0 μB", "r²SCAN in the perfect crystal": "4 B at 2.03 Å, 0.0 μB", "binding_eV": {"r²SCAN": 0.96, "HSE06": 0.99}}, "0": {"r²SCAN at the core": "changes the other dislocation's bonds, probably by passing carriers to it", "r²SCAN in the perfect crystal": "leaves electrons in a band"}, "−1": {"r²SCAN at the core": "changes the other dislocation's bonds, probably by passing carriers to it", "r²SCAN in the perfect crystal": "leaves electrons in a band"}}, "charge_levels": {"about": "Transitions between the charges that count, in eV above the perfect crystal's valence edge, so with no shallow, hydrogen-like ones. HSE06 has only the charges that r²SCAN makes stable, or nearly so, in or near its gap, at the core or in the crystal. The core's are given only within the window in which the clean core stays neutral, as judged by the clean array's bands and by opening a bond to trap two carriers.", "r²SCAN": {"crystal's_gap": 1.4, "in_the_perfect_crystal": "none found", "window": [0.11, 0.54], "at_the_core": "none found", "binding_eV_with_the_Fermi_level_at_the_window's_ends": [0.96, 0.96]}, "HSE06": {"crystal's_gap": 1.84, "in_the_perfect_crystal": "none found", "window": [0.13, 0.98], "at_the_core": "none found", "binding_eV_with_the_Fermi_level_at_the_window's_ends": [0.99, 0.99]}}, "by_place": {"about": "r²SCAN's binding at each unlike place that it relaxed, with the charge +1 there and in the perfect crystal.", "columns": ["x from the core's middle (Å)", "y", "the clean site's volume (% over the crystal's)", "nearest atoms", "binding (eV)"], "rows": [[0.0, 2.2, -1.4, "4 B at 1.95–2.31 Å", 0.96], [0.1, 2.2, -0.1, "4 B at 1.92–2.28 Å", 0.96], [-2.8, 2.2, -2.9, "4 B at 1.94–2.04 Å", 0.89], [0.6, -0.7, 5.2, "4 B at 1.92–2.64 Å", 0.87], [2.0, 4.9, -4.8, "4 B at 1.93–2.01 Å", 0.61], [-2.2, -3.4, 8.6, "3 B at 1.98–2.04 Å", 0.17], [9.7, 7.6, 0.3, "4 B at 2.03–2.04 Å", -0.01, "between the dislocations"]]}, "structures_in_r²SCAN": {"about": "Of the main states. Atoms are given in Å from the guest, with z along the line, and at the core y normal to {111}. The crystal's nearest neighbours are 2.07 Å apart. A Löwdin charge depends on its basis, and suits only a comparison of the two places.", "clean_core": {"period_ang": 6.77, "in_6.77_ang_of_line": {"rings_of_3_4_5_or_7_atoms": {"5": 4, "7": 8}, "atoms_without_their_four_usual_neighbours": {"B bonded to 3 As and 1 B": 4}}, "shortest_and_longest_bonds_ang": {"B–As": [2.0, 2.22], "B–B": [1.79, 1.79]}, "least_and_greatest_bond_angle_deg": [91, 134]}, "at_the_core": {"ang_from_the_core's_middle": 2.2, "side": "the extra half-plane's (compressed)", "clean_site's_Voronoi_volume_percent_over_the_crystal's": -1.4, "clean_site's_neighbours": {"B": 4}, "electron's_potential_energy_at_the_clean_site_over_the_far_atoms'_eV": 0.73, "nearest_atoms": "4 B at 1.95–2.31 Å", "ang_off_its_site": 0.07, "host_atoms_that_moved_over_0.3_bonds": 0, "Lowdin_charge_e": 0.54, "moment_added_to_the_cell_muB": 0.0, "charge_correction_eV": 0.1, "atoms": ["S 0.00 0.00 0.00", "B -0.83 0.67 -1.63", "B 1.87 0.61 0.11", "B -0.83 0.67 1.68", "B -0.68 -2.13 -0.58", "As -2.72 -0.04 -1.53", "As 2.80 -0.11 -1.57", "As -0.54 -2.85 1.46", "As -2.70 -0.10 1.81", "As -0.86 2.71 -1.61", "As 1.96 2.67 0.12", "B -2.30 -2.04 -1.26", "As 0.13 -0.05 3.33", "As -0.88 2.71 1.76", "As 2.83 -0.04 1.84", "As 0.13 -0.06 -3.40", "As 0.65 -2.83 -1.93", "B 0.75 -2.03 2.80", "B 2.58 -2.19 -1.50"]}, "in_the_perfect_crystal": {"nearest_atoms": "4 B at 2.03 Å", "ang_off_its_site": 0.0, "host_atoms_that_moved_over_0.3_bonds": 0, "Lowdin_charge_e": 0.62, "moment_added_to_the_cell_muB": 0.0, "charge_correction_eV": 0.1, "atoms": ["S 0.00 0.00 0.00", "B 1.91 0.68 0.00", "B 0.00 -2.03 0.00", "B -0.96 0.68 -1.66", "B -0.96 0.68 1.66", "As 2.91 -0.01 1.70", "As 0.98 -2.74 1.70", "As 2.91 -0.01 -1.70", "As 0.98 -2.74 -1.70", "As 1.93 2.76 0.00", "As -0.97 2.76 -1.68", "As -0.97 2.76 1.68", "As -2.93 -0.01 -1.68", "As -2.93 -0.01 1.68", "As -1.96 -2.74 0.00", "As 0.01 -0.01 3.38", "As 0.01 -0.01 -3.38"]}}, "notes_on_the_results": {"doubts": ["In r²SCAN the clean cell would itself take up charge at that Fermi level, so the neutral line isn't the true reference there."]}, "run_times": ["r²SCAN relaxation of the host alone in the dipole's cell, with a search for lower electronic states, in our DFT code (576 atoms): 20 s on one H100.", "a search of a defect's sites and shapes, with the learned potential PET-MAD, 2 runs (576 atoms): 202 to 353 s each on 16 vCPUs (AMD EPYC, AMD EPYC 9755).", "r²SCAN relaxation of the defect in the dipole's cell, with a search for lower electronic states, in our DFT code, 12 runs (576 atoms): 19 to 47 s each on one H100.", "relaxations with a learned potential, and not DFT, 6 runs (576 atoms): 3 to 12 s each on one shared H100.", "HSE06 single point of the defect in the dipole's cell, with a search for lower electronic states, in our DFT code (576 atoms): 48 s on one H100.", "HSE06 single point of the host alone in the dipole's cell, with a search for lower electronic states, in our DFT code (576 atoms): 34 s on one H100.", "r²SCAN relaxation of carriers that the clean core traps, in the dipole's cell, with a search for lower electronic states, in our DFT code, 2 runs (576 atoms): 23 to 40 s each on one H100.", "dielectric-dependent r²SCAN hybrid single point of the defect in the dipole's cell, with a search for lower electronic states, in our DFT code (576 atoms): 43 s on one H100.", "dielectric-dependent r²SCAN hybrid single point of the host alone in the dipole's cell, with a search for lower electronic states, in our DFT code (576 atoms): 42 s on one H100.", "r²SCAN relaxation of the host alone in the perfect supercell, with a search for lower electronic states, in our DFT code (576 atoms): 20 s on one H100.", "r²SCAN relaxation of the defect in the perfect supercell, with a search for lower electronic states, in our DFT code, 4 runs (576 atoms): 20 to 38 s each on one H100.", "HSE06 single point of the defect in the perfect supercell, with a search for lower electronic states, in our DFT code (576 atoms): 35 s on one H100.", "HSE06 single point of the host alone in the perfect supercell, with a search for lower electronic states, in our DFT code (576 atoms): 38 s on one H100.", "dielectric-dependent r²SCAN hybrid single point of the defect in the perfect supercell, with a search for lower electronic states, in our DFT code (576 atoms): 46 s on one H100.", "dielectric-dependent r²SCAN hybrid single point of the host alone in the perfect supercell, with a search for lower electronic states, in our DFT code (576 atoms): 47 s on one H100."]}